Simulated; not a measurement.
{"formula": "La5Ag3", "space_group": "P4/mmm", "property": "Bader charges", "method": {"name": "r²SCAN, with Bader's analysis of the density", "program": "our DFT code", "known_error": "In our tests on over 100 crystals, our DFT code's and VASP's mean charges of an element differed by 0.01 e in the median, and by about 0.3 e at most, in perchlorates, where our DFT code's match a calculation with all the electrons."}, "notes": ["Sites are numbered by element in the order of the structure's list, and are given only where an element's atoms differ by 0.05 e or more.", "A Bader charge is not an oxidation state: in a salt it's usually smaller, and in an alloy it also counts how the atoms share the space.", "Our own script averages the atoms' charges, and gives any maximum of the density on a bond between two like atoms of a non-metal or metalloid to those atoms.", "Electrons between the atoms, as in an electride, count as an atom's unless the density has a maximum there.", "The remaining notes are on the crystal's structure and ground state.", "r²SCAN can give a metal moments that are too large, or that the real one lacks, and can choose the wrong order."], "caution": "The crystal's structure or ground state is in some doubt; see the notes after the results.", "structure": {"cell": {"a": 3.83, "c": 16.703}, "sites": [["La", "1a", 0, 0, 0], ["La", "2g", 0, 0, 0.2257], ["La", "2h", 0.5, 0.5, 0.3878], ["Ag", "1b", 0, 0, 0.5], ["Ag", "2h", 0.5, 0.5, 0.1162]], "relaxed_in": "r²SCAN", "starting_structure": "a calculated one from the Alexandria database"}, "values": {"mean_charges_e": {"La": 0.84, "Ag": -1.4}, "charges_of_unlike_sites_e": {"La1": 1.33, "La2": 0.73, "La3": 0.7}, "mean_basin_volumes_Å3": {"La": 29.9, "Ag": 31.8}}, "ground_state": {"method": "r²SCAN", "program": "our DFT code", "energy_above_hull_meV_per_atom": 5, "magnetic_order": "antiferromagnetic", "kind_of_order_is_decided_in_this_method": false}, "notes_on_the_results": {"notes": ["The remaining notes are on the crystal's structure and ground state.", "The magnetic order is undecided, since the lowest states are too close to rank with confidence."]}, "run_times": {"this_property": ["Our DFT code, r²SCAN single point with Bader charges, 2 runs (16 atoms, 196 k-points, spin-polarised): 1.8 to 2.4 min each on 16 vCPUs (AMD EPYC)."]}}